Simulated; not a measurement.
{"formula": "C16H16N4O4", "space_group": "P-1", "property": "relaxed structure and formation energy", "method": {"name": "r²SCAN+rVV10", "program": "dft", "known_error": "On molecular and organic crystals with hydrogen in our tests, none with a Hubbard U, it put 14 formation energies 0.1 eV per atom below their measured enthalpies, and made volumes 5% too small, on average. Its competing phases and elements may have used any of our builds. Put on one zero, their energies agreed within 0.13 meV per atom in nine of ten, but about one magnetic run in fifty ended in another state."}, "notes": ["The hull is built from a list of measured and predicted phases of these elements, in the same method. Most of those were relaxed by a learned potential and then loosely by DFT, which in a few left the potential's cell as it was.", "The formation energy leaves out zero-point energy, which matters with so much hydrogen, and in our tests those of compounds rich in N–H bonds lay 0.06 to 0.19 eV per atom below their measured enthalpies.", "The cohesive energy is relative to free atoms, and not to free molecules.", "An organic compound can lie far above the hull and still keep, since its bonds change only over high barriers.", "The groups are judged by their atoms' distances, and leave out bonds to metals.", "A label such as C1 counts that element's sites, in the structure's order.", "The formation energy is relative to graphite, H₂ molecules, O₂ molecules and N₂ molecules.", "Our list of phases has no other structure of this formula, so none was compared.", "In a crystal of molecules, the gap in r²SCAN+rVV10 was typically 35 to 45% narrower than by G₀W₀ in our tests."], "structure": {"cell": {"a": 5.313, "b": 7.947, "c": 8.822, "alpha": 71.56, "beta": 79.37, "gamma": 72.93}, "sites": [["C", "2i", 0.0465, 0.311, 0.0316], ["C", "2i", 0.0499, 0.8111, 0.5315], ["C", "2i", 0.1295, 0.0734, 0.578], ["C", "2i", 0.1353, 0.5721, 0.0758], ["C", "2i", 0.1781, 0.8837, 0.6089], ["C", "2i", 0.1799, 0.3831, 0.1065], ["C", "2i", 0.273, 0.1511, 0.6562], ["C", "2i", 0.2827, 0.6487, 0.1563], ["H", "2i", 0.0832, 0.1639, 0.055], ["H", "2i", 0.0933, 0.6637, 0.555], ["H", "2i", 0.3197, 0.7905, 0.691], ["H", "2i", 0.3026, 0.9495, 0.8719], ["H", "2i", 0.3212, 0.2927, 0.1896], ["H", "2i", 0.2922, 0.3785, 0.4662], ["H", "2i", 0.4177, 0.3667, 0.6407], ["H", "2i", 0.4908, 0.108, 0.8373], ["O", "2i", 0.2853, 0.815, 0.0971], ["O", "2i", 0.3956, 0.5425, 0.2786], ["N", "2i", 0.3094, 0.3166, 0.5858], ["N", "2i", 0.3716, 0.0552, 0.7932]], "relaxed_in": "r²SCAN+rVV10", "before_relaxation": {"source": "a measured one from the Crystallography Open Database", "space_group": "P-1", "cell": {"a": 5.556, "b": 7.896, "c": 9.055, "alpha": 71.39, "beta": 83.56, "gamma": 74.22}, "sites": [["C", "2i", 0.0438, 0.3102, 0.0321], ["C", "2i", 0.0435, 0.8102, 0.534], ["C", "2i", 0.1321, 0.073, 0.576], ["C", "2i", 0.1359, 0.5723, 0.0749], ["C", "2i", 0.1752, 0.883, 0.6091], ["C", "2i", 0.1783, 0.3828, 0.106], ["C", "2i", 0.2788, 0.1513, 0.6537], ["C", "2i", 0.2842, 0.6503, 0.1551], ["H", "2i", 0.0738, 0.179, 0.0571], ["H", "2i", 0.0765, 0.6825, 0.5577], ["H", "2i", 0.2935, 0.802, 0.6836], ["H", "2i", 0.303, 0.967, 0.8579], ["H", "2i", 0.3048, 0.2997, 0.1763], ["H", "2i", 0.305, 0.363, 0.4796], ["H", "2i", 0.425, 0.353, 0.6255], ["H", "2i", 0.465, 0.105, 0.8341], ["O", "2i", 0.2985, 0.8136, 0.0912], ["O", "2i", 0.3853, 0.5461, 0.2809], ["N", "2i", 0.3267, 0.3104, 0.5802], ["N", "2i", 0.3628, 0.0595, 0.7935]]}}, "values": {"formation_energy_eV_per_atom": -0.303, "energy_above_hull_meV_per_atom": 134, "cohesive_energy_eV_per_atom": 5.09, "band_gap_eV": 2.85, "gap_is_direct": true, "least_direct_gap_eV": 2.85, "density_g_per_cm3": 1.62, "volume_Å3_per_atom": 8.4, "magnetic_order": "none", "covalent_groups_of_non_metals_per_formula_unit": {"C8H4O4": 1, "C8H12N4": 1}, "dimensions_of_bonding": 0, "is_polar": false, "nearest_neighbours_Å": {"H–N": 1.02, "C–H": 1.08, "C–O": 1.26, "C–N": 1.32, "C–C": 1.38}, "neighbours": {"C1, C2, C5 and C6": "1 H at 1.08 Å and 2 C at 1.38 to 1.40 Å (C–C–C 120 to 121°)", "C3 and C4": "3 C at 1.39 to 1.50 Å", "C7": "2 N at 1.32 Å (120° apart) and 1 C at 1.48 Å", "C8": "2 O at 1.26 and 1.27 Å (125° apart) and 1 C at 1.50 Å", "H1, H2, H3 and H5": "1 C at 1.08 Å", "H4 and H6": "1 N at 1.02 Å, facing 1 O at 1.86 to 1.94 Å (N–H···O 141 to 148°)", "H7 and H8": "1 N at 1.04 Å, facing 1 O at 1.74 Å (N–H···O 175 to 177°)", "O1 and O2": "1 C at 1.26 to 1.27 Å", "N1 and N2": "2 H at 1.02 to 1.04 Å (116 to 117° apart) and 1 C at 1.32 Å"}, "lowest_mixture_of_other_formulas": [{"formula": "C", "share_of_atoms": 0.375}, {"formula": "NH3·H2O", "space_group": "Pbca", "share_of_atoms": 0.35, "formation_energy_eV_per_atom": -0.675}, {"formula": "NH4CH2O2N", "space_group": "Ibam", "share_of_atoms": 0.275, "formation_energy_eV_per_atom": -0.731, "structure_is_from": "the Materials Project"}], "energy_above_that_mixture_meV_per_atom": 134}, "measured": ["Measured at 293 K: a = 5.556 Å, b = 7.896 Å, c = 9.055 Å, α = 71.39°, β = 83.56° and γ = 74.22° (Nicks et al., Chemical Science, 2021; COD 1560188). The relaxed volume is 7.2% smaller. In the measured cell, the relaxed fractional coordinates put every atom but H within 0.11 Å of its measured place, and every H within 0.20 Å. A measured place of H is often rough, above all where it was found with X-rays, which hardly see H and put it too near the atom that it is bonded to.", "Measured: volume 9.40 Å³/atom (293 K, diffraction)."], "notes_on_the_results": {"notes": ["DFT reaches this structure both by itself and after a learned potential has taken the relaxation's first steps. No distortion of lower symmetry was looked for, except any that an order of spins or orbitals brings, so the crystal may be unstable against one.", "Its volume ends 7% smaller than in the measured structure from which it began. The calculation leaves out thermal and zero-point expansion.", "The strongest bonds, judged by their lengths, form separate C₈H₁₂N₄ and C₈H₄O₄ groups, and the shortest contact between those is H–O at 1.74 Å. Between atoms other than H it is O–N at 2.78 Å.", "No moments survive from a start with parallel spins.", "The band gap is direct, at the zone-boundary point k = (0.5, 0.5, 0.5). Here k is in the reciprocal axes of the conventional cell."]}, "run_times": {"relaxation_and_ground_state": ["The learned potential PET-MAD, first guess at the structure, which DFT may not use (40 atoms): 53 s on 4 vCPUs (AMD EPYC).", "r²SCAN+rVV10 single point, 2 runs (40 atoms, 30 k-points, spin-polarised): 7 to 10 s each on 16 vCPUs (AMD EPYC).", "r²SCAN+rVV10 relaxation, 5 runs (40 atoms): from 8 s (36 k-points, 2 steps) to 20 s (30 k-points, 13 steps) on 16 vCPUs (AMD EPYC), summing to 68 s.", "r²SCAN+rVV10 single point with band energies, 2 runs (40 atoms, 36 k-points): 8 s (bands at 24 k-points) and 15 s (bands at 129 k-points) on 16 vCPUs (AMD EPYC).", "Together these used 32 vCPU-minutes."]}}